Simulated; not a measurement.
{"formula": "K4PbO4", "space_group": "P-1", "property": "Seebeck coefficient against doping and temperature", "of": {"carriers": "holes"}, "method": {"name": "Boltzmann equation at a constant relaxation time, on HSE06's bands with spin–orbit coupling, as our own script fitted them to its levels and r²SCAN's", "program": "The DFT code and BoltzTraP2 26.3.1", "known_error": "In our only tests with gaps over 1 eV in r²SCAN, on three oxides and TiCoSb, whose gaps reach 2.2 eV, it fell short of all 14 measured coefficients, typically by a third."}, "notes": ["BoltzTraP2 interpolated the bands from 131 k-points that symmetry leaves distinct, and misses further points near the edges by about 2 meV.", "Each mass is that of one parabolic band with as many holes and the same conductivity or Seebeck coefficient.", "The values without an axis are for grains of all orientations side by side. In so low a symmetry the axes are the conductivity's principal ones, which are found anew at each doping and temperature.", "While one sign of carrier conducts, the coefficient depends on how the relaxation time changes with energy, and not on its length. The second set of values has scattering in proportion to the density of states, which in doped crystals missed measurements by more, nearly always falling short, and sometimes had the wrong sign.", "Doping only moves the Fermi level in the static crystal's bands, which is crude at 10²¹ per cm³. Phonon drag and polarons are left out, and whether the crystal can be so doped or so heated isn't calculated.", "The remaining notes are on the crystal's structure and ground state.", "The gap in r²SCAN is typically 20 to 30% too narrow, by our tests."], "caution": "Some of these results are doubtful; see the notes after them.", "values": {"net_doping_per_cm3": [1e+18, 1e+19, 1e+20, 1e+21], "seebeck_coefficient_microvolt_per_K": {"300 K": [765, 566, 369, 182], "600 K": [854, 656, 458, 262], "900 K": [896, 697, 499, 301]}, "seebeck_coefficient_with_scattering_by_density_of_states_microvolt_per_K": {"300 K": [678, 479, 282, 97], "600 K": [790, 591, 393, 201], "900 K": [848, 650, 452, 257]}, "seebeck_coefficient_by_axis_microvolt_per_K": {"best conducting": {"300 K": [730, 531, 334, 144], "600 K": [832, 633, 436, 253], "900 K": [898, 700, 502, 305]}, "second": {"300 K": [803, 604, 407, 213], "600 K": [860, 661, 462, 252], "900 K": [874, 676, 477, 279]}, "third": {"300 K": [815, 617, 419, 228], "600 K": [887, 689, 490, 293], "900 K": [920, 721, 523, 324]}}, "conductivity_over_relaxation_time_1e18_per_ohm_m_s": {"300 K": [0.0015, 0.015, 0.15, 1.2], "600 K": [0.00078, 0.0078, 0.078, 0.73], "900 K": [0.00056, 0.0056, 0.056, 0.54]}, "conductivity_over_relaxation_time_by_axis_1e18_per_ohm_m_s": {"best conducting": {"300 K": [0.0025, 0.025, 0.24, 1.8], "600 K": [0.00098, 0.0098, 0.097, 0.89], "900 K": [0.00069, 0.0069, 0.068, 0.66]}, "second": {"300 K": [0.0014, 0.013, 0.13, 1.2], "600 K": [0.00085, 0.0085, 0.084, 0.79], "900 K": [0.00057, 0.0057, 0.057, 0.54]}, "third": {"300 K": [0.00072, 0.0072, 0.071, 0.65], "600 K": [0.00051, 0.0051, 0.051, 0.5], "900 K": [0.00042, 0.0042, 0.042, 0.41]}}, "fermi_level_below_the_valence_band_top_eV": {"300 K": [-0.18, -0.12, -0.06, 0.0], "600 K": [-0.42, -0.3, -0.19, -0.06], "900 K": [-0.68, -0.5, -0.32, -0.14]}, "conductivity_mass_in_electron_masses": {"300 K": [18, 19, 19, 23], "600 K": [36, 36, 36, 39], "900 K": [50, 50, 50, 52]}, "seebeck_mass_in_electron_masses": {"300 K": [8.2, 8.2, 8.2, 8.2], "600 K": [8.2, 8.2, 8.1, 8.1], "900 K": [7.5, 7.5, 7.5, 7.4]}, "highest_power_factor_over_relaxation_time_1e10_W_per_m_K2_s": {"300 K": 4.0, "600 K": 5.0, "900 K": 4.9}, "doping_at_that_power_factor_per_cm3": {"300 K": 9e+20, "600 K": 1e+21, "900 K": 1e+21}, "seebeck_coefficient_at_that_power_factor_microvolt_per_K": {"300 K": 188, "600 K": 262, "900 K": 301}, "gap_of_these_bands_eV": 3.23}, "structure": {"cell": {"a": 6.586, "b": 6.578, "c": 9.886, "alpha": 71.59, "beta": 79.6, "gamma": 67.54}, "sites": [["K", "2i", 0.2282, 0.4565, 0.1109], ["K", "2i", 0.2446, 0.2593, 0.5224], ["K", "2i", 0.2537, 0.9126, 0.3249], ["K", "2i", 0.2728, 0.0136, 0.9379], ["Pb", "2i", 0.2824, 0.6529, 0.7449], ["O", "2i", 0.0256, 0.7978, 0.8825], ["O", "2i", 0.1321, 0.6587, 0.5762], ["O", "2i", 0.4766, 0.8581, 0.6941], ["O", "2i", 0.4779, 0.3312, 0.8609]], "relaxed_in": "r²SCAN", "starting_structure": "a measured one from the Crystallography Open Database"}, "ground_state": {"method": "r²SCAN", "program": "dft", "energy_above_hull_meV_per_atom": 0, "magnetic_order": "none"}, "notes_on_the_results": {"notes": ["The holes are so heavy that they may hop rather than move in bands, which the calculation assumes.", "The bands are r²SCAN's, corrected by a fit to HSE06's own levels at 49 k-points. Near the edges the fit misses a point that is left out of it by about 10 meV, on average.", "The bands have a gap of 3.23 eV, against a gap of 2.25 eV in r²SCAN with spin–orbit coupling.", "Within 0.3 eV of their top, the valence bands have maxima at Γ (one valley), at the zone-boundary point k = (0, 0, 0.5) (one valley, 0.06 eV lower), at a point near k = (−0.3, 0.15, 0.46) (2 valleys, 0.14 eV lower), at the zone-boundary point k = (0.5, 0.5, 0.5) (one valley, 0.14 eV lower) and further off at other points. Here k is in the reciprocal axes of the conventional cell. Near the valence band's top the fit misses one of HSE06's own levels by 51 meV, so a valley there may be only the fit's, and the holes' masses and coefficients may be well off. Valleys with a barrier of under 15 meV between them count as one.", "The highest power factor is sought among the dopings of 10¹⁷ to 10²¹ per cm³ that give the coefficient the carriers' own sign, and leave the Fermi level within 0.5 eV of the gap. At 600 and 900 K it is still rising at one of those limits."]}, "run_times": {"this_property": ["r²SCAN+SOC single point with band energies, 5 runs (18 atoms, 24 k-points): from 10 s (bands at 7 k-points) to 66 s (bands at 62 k-points) on 16 vCPUs, summing to 2.8 min.", "Gaussian-process model of a hybrid's correction to the bands, 4 runs: 1 to 2 s each on 4 vCPUs (AMD EPYC), summing to 6 s.", "HSE06+SOC single point with band energies, 3 runs (18 atoms, 12 k-points, light settings): from 2.4 min (bands at 12 k-points) to 3.3 min (bands at 18 k-points) on 32 vCPUs (Intel Xeon), summing to 8.1 min.", "BoltzTraP2, band interpolation and Boltzmann transport (18 atoms, 18 bands, 131 irreducible k-points): 7 s on 4 vCPUs (AMD EPYC).", "BoltzTraP2, band interpolation and search for valleys (18 atoms, 18 bands, 131 irreducible k-points): 4 s on 4 vCPUs (AMD EPYC).", "Together these used 5.1 vCPU-hours."]}}